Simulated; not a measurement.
{"formula": "BaLaAuSe3", "space_group": "Cmcm", "property": "lattice thermal conductivity", "of": {"temperature_K": 300}, "method": {"name": "the phonons' Boltzmann equation with three-phonon, four-phonon and isotope scattering, and wave-like tunnelling between branches, on forces from r²SCAN+rVV10", "program": "The DFT code, phono3py 4.13 and FourPhonon 1.3, with our own scripts for the force constants", "known_error": "In our tests near 300 K, some in PBEsol, crystals that were too anharmonic for this method or had imaginary modes came out at 0.3 to 4 times the measured value."}, "notes": ["The crystal is taken as perfectly ordered, and any mixing of its elements on one kind of site, as in a solid solution, would usually lower the conductivity, and greatly if their masses differ widely.", "An element's sites are numbered in the order in which the structure lists them.", "Wavevectors q are in the reciprocal axes of the conventional cell. After ≡ comes the shortest equivalent one.", "The values leave out spin–orbit coupling.", "The remaining notes are on the crystal's structure and ground state.", "The gap in r²SCAN+rVV10 is typically 20 to 30% too narrow, by our tests."], "caution": "Some of these results are doubtful; see the notes after them.", "structure": {"cell": {"a": 4.333, "b": 14.15, "c": 11.041}, "sites": [["Ba", "4c", 0, 0.2496, 0.25], ["La", "4a", 0, 0, 0], ["Au", "4c", 0, 0.5336, 0.25], ["Se", "4c", 0, 0.9194, 0.25], ["Se", "8f", 0, 0.3569, 0.5598]], "relaxed_in": "r²SCAN+rVV10", "starting_structure": "a calculated one from the Open Quantum Materials Database"}, "values": {"conductivity_W_per_m_K": null}, "ground_state": {"method": "r²SCAN+rVV10", "program": "dft", "energy_above_hull_meV_per_atom": 9, "magnetic_order": "none"}, "notes_on_the_results": {"notes": ["The conductivity isn't settled, since at 300 K the calculated widths of its phonons are on average 9.5% of their frequencies, and we trust this perturbation theory only up to 8%. Without four-phonon scattering, whose calculated rates are unsure once they are so high, the mean width would be 6.1%. The fitted force constants give no imaginary phonon.", "The solution itself came to 0.46 W/(m K), as a mean over directions. That and the figures below may be far off, and count as no values. In our tests, crystals that were too anharmonic mostly came out at 0.4 to 0.9 times their measured conductivities, but CuI at 4 times. The force constants were fitted to the forces in 118 randomly displaced supercells, with Born charges found by perturbation theory with r²SCAN.", "By direction, the solution came to 0.62 W/(m K) along a, 0.27 along b and 0.50 along c.", "The heat capacity is 1.43 MJ/(m³ K). In displacements as large as classical thermal motion's, the cubic forces are 22% of the harmonic ones. The strongest bonds set that figure, which says little of a loosely held atom. Over all the modes, most of which carry little heat, the phonons' widths are on average 9.5% of their frequencies, and would be 6.1% without four-phonon scattering. Four-phonon collisions make 24% of the scattering of those that carry the heat.", "Half of the heat is carried by phonons below 42 cm⁻¹, and nine tenths below 119, in a spectrum that reaches 197. Half is carried by free paths of over 2.2 nm, in modes that hold 3.7% of the heat capacity. Half is carried by phonons that are faster than 1.3 km/s, and half by those that live longer than 1.9 ps. These medians follow whichever modes still carry the heat, so more scattering can raise them. Those figures are of the mean over directions. In the worst one, half of the heat is carried by modes that hold 0.36% of the heat capacity, and the carriers' velocities have a median component that way of 0.91 km/s, and their lifetimes a median of 3.2 ps. In the best, those are 1.7%, 1.2 km/s and 1.9 ps.", "By frequency, in steps of 20 cm⁻¹ from zero, the shares of the heat are 25, 23, 9, 13, 12, 7, 3 and 3%, with 4% above 160. By branch, counted from the lowest at each wavevector, the first 6 carry 19, 9, 7, 8, 4 and 3%, and the other 30 together 49%.", "These are the 8 modes with the largest shares of the heat on this mesh of 750 wavevectors, each with its number of equivalent wavevectors, its frequency, speed and lifetime, and their joint share: branch 1 at q = (0, 1/5, 1/5), ×4, 13 cm⁻¹, 1.6 km/s, 37 ps, 3.6%; branch 4 at q = (0, 1/5, 1/5), ×4, 22 cm⁻¹, 2.5 km/s, 13 ps, 2.8%; branch 1 at q = (1/15, 0, 0), ×2, 10 cm⁻¹, 1.8 km/s, 43 ps, 2.7%; branch 1 at q = (1/15, 1/5, 0), ×4, 11 cm⁻¹, 1.7 km/s, 23 ps, 2.1%; branch 1 at q = (0, 0, 1/5), ×2, 7 cm⁻¹, 1.4 km/s, 39 ps, 1.8%; branch 2 at q = (1/15, 1/5, 0), ×4, 12 cm⁻¹, 1.6 km/s, 21 ps, 1.6%; branch 2 at q = (1/15, 0, 0), ×2, 12 cm⁻¹, 2.2 km/s, 17 ps, 1.6%; branch 1 at q = (1/15, 0, 1/5), ×4, 14 cm⁻¹, 2.0 km/s, 10 ps, 1.4%. The modes nearest Γ also stand for the longer waves that the mesh misses, so their shares, and those of the lowest frequencies, depend on the mesh. The four-phonon rates are sampled at random, so the lifetime and share of a mode that is scattered mostly that way can be far off.", "It would be 45% higher without four-phonon scattering, the same with one isotope of each element, and 1% lower by relaxation times, which treat every collision as resisting the flow. Tunnelling between modes gives 32% of it, or 0.15 W/(m K), which is left out of the shares of the heat above. Our own correction for the longest sound waves, which phono3py's mesh samples poorly, gives 6% of the conductivity. In grains of 100 nm, whose walls scatter every phonon, it is 0.43 W/(m K), or 93% as much. That includes 0.15 W/(m K) of tunnelling, which was calculated again with the walls' scattering added to the modes' widths. Of the heat in those grains, tunnelling aside, half is carried below 50 cm⁻¹ and nine tenths below 126, and the lowest three branches carry 30%. With tunnelling, the conductivity within such a grain is 0.57 W/(m K) along a, 0.25 along b and 0.47 along c. Tunnelling isn't calculated again for the mean values without four-phonon scattering and with one isotope of each element, but is held at 0.15 W/(m K).", "By the fitted force constants, the lowest optical mode at Γ is 22 cm⁻¹, moving the atoms mostly along a, with 68% of its kinetic energy on Au, 17% on Se (17% on Se2) and 11% on La; and the lowest mode of the waves that double the cell, at the zone-boundary point q = (1, 0, 0) ≡ (0, 1, 0), is 11 cm⁻¹, moving the atoms mostly along c, with 36% of its kinetic energy on Ba, 32% on Se (27% on Se2) and 23% on La. Under 40 cm⁻¹ the fit can be off by tens of cm⁻¹, and can hide a weak instability. A mode can be low because its atoms are heavy, so these shares needn't show which atom is held most loosely.", "At 300 K its phonons are strongly damped. Heat then also shifts their frequencies, which is left out, and can change the value by a third or more.", "In its harmonic spectrum, by frozen waves, a mode at Γ or on the zone's boundary is too soft, beside the calculation's noise, to be sure of its frequency or that it's real."]}, "run_times": {"this_property": ["Drawing of randomly displaced supercells: 2 s on 4 vCPUs (AMD EPYC).", "r²SCAN+rVV10 single point, 122 runs: from 11 s (36 atoms, 8 k-points) to 48 s (60 atoms, 12 k-points) on 16 vCPUs (AMD EPYC), summing to 45 min.", "r²SCAN DFPT permittivity and Born charges with their ground state (12 atoms, 81 k-points, further k-points of its own for the field's response): 73 s on 16 vCPUs (AMD EPYC).", "phono3py and FourPhonon, phonon Boltzmann transport with three-phonon scattering and randomly sampled four-phonon processes, after a fit of force constants to given forces (12 atoms, 750 three-phonon q-points): 3.2 min on 16 vCPUs (AMD EPYC).", "Together these used 13 vCPU-hours."]}}